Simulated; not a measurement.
{"formula": "Ti1.5Zr1.5Si", "space_group": "P4_2/n", "property": "random alloy", "of": {"alloy": "(Ti1-xZrx)3Si", "x": 0.5}, "method": {"name": "r²SCAN on a special quasirandom cell of 64 atoms, at 0 K and without the entropy of mixing", "program": "The DFT code, and icet 4.0 for the arrangement", "known_error": "We have no test on such alloys, and in our tests on eight alloys of two metals, the mixing energy missed the measured or fitted one by 17 meV per atom on average, and by 48 in Cu–Au."}, "notes": ["In our tests on metals, r²SCAN made strong magnets' moments 14% too large on average, and gave moments to many that have no magnetic order, which can also shift a mixing energy.", "Ti is spread evenly over 3 kinds of site, though real atoms may prefer one.", "The formation energy is relative to ω-Ti (lower in r²SCAN than its usual form), ω-Zr (lower in r²SCAN than its usual form) and diamond Si."], "values": {"mixing_energy_meV_per_atom": 47.6, "interaction_parameter_eV_per_shared_site": 0.254, "formation_energy_eV_per_atom": -0.514, "net_spin_moment_μB_per_atom": null, "mean_sizes_of_spin_moments_in_atomic_spheres_μB": {"Ti": 0.41, "Zr": 0.08}, "density_g_per_cm3": 5.28, "volume_Å3_per_atom": 18.6, "volume_above_vegards_law_percent": 0.9}, "structure": {"origin_choice": 2, "cell": {"a": 10.605, "c": 5.294}, "sites": [[{"Ti": 0.5, "Zr": 0.5}, "8g", 0.0336, 0.5701, 0.2416], [{"Ti": 0.5, "Zr": 0.5}, "8g", 0.1089, 0.2214, 0.0285], [{"Ti": 0.5, "Zr": 0.5}, "8g", 0.1415, 0.6669, 0.7151], ["Si", "8g", 0.0457, 0.208, 0.537]], "relaxed_in": "r²SCAN", "starting_structure": "one between the relaxed Ti3Si and Zr3Si, both begun in the structure of Ti3Si, which is a calculated one from the Materials Project"}, "ground_state": {"method": "r²SCAN", "program": "dft", "energy_above_hull_meV_per_atom": 117}, "notes_on_the_results": {"notes": ["Among measured and predicted phases the hull is of ZrTiSi (P-62m), Ti and Zr, and lies 69 meV per atom below the end members in this structure, from which the mixing energy is taken.", "The mixing energy takes the end members on the cell's own k-points, and would be 47.7 meV per atom with them on their usual meshes. In our tests on small cells of metals, the k-points left errors of up to 4 meV per atom in the mixing energy.", "The cell's spins were started in the antiferromagnetic order that was found for Ti3Si. No other start was tried, so a lower state may exist, and a real alloy's spins may be disordered. The mixing energy is taken from each end member's own lowest state, which for Zr3Si has no moments.", "The cell's net moment of 0.04 μB per atom doesn't count as a value, since it depends on how this one arrangement shares the atoms between the two directions of spin.", "The structure is the supercell's average, in Ti3Si's symmetry, and the atoms lie up to 0.22 Å from its sites. A learned potential took the relaxation's first steps, and DFT finished it."]}, "run_times": {"this_property": ["The learned potential PET-MAD, first guess at the structure, which DFT may not use, 2 runs (32 atoms): 13 to 18 s each on 4 vCPUs (AMD EPYC).", "r²SCAN single point, 29 runs (32 atoms): from 26 s (72 k-points, light settings) to 9.3 min (72 k-points, spin-polarised, light settings) on 4 vCPUs, summing to 1.9 h.", "r²SCAN single point, 8 runs: from 6 s (32 atoms, 64 k-points, light settings) to 2.0 min (32 atoms, 72 k-points, spin-polarised, light settings) on 16 vCPUs, summing to 5.4 min.", "r²SCAN single point, 4 runs (spin-polarised): from 4 s (64 atoms, 32 k-points, light settings) to 5 s (32 atoms, 180 k-points) on one H100 GPU, summing to 17 s.", "r²SCAN relaxation (32 atoms, 72 k-points, 5 steps): 21 s on 16 vCPUs (Intel Xeon).", "r²SCAN relaxation, 3 runs (32 atoms, 72 k-points, spin-polarised, 6 steps): 6 s each on one H100 GPU, summing to 18 s.", "r²SCAN single point, 26 runs (32 atoms, 72 k-points, spin-polarised, light settings): 2.6 to 70 min each on 4 vCPUs, summing to 11 h.", "r²SCAN single point, 4 runs (32 atoms, 72 k-points, spin-polarised, light settings): 54 s to 13 min each on 16 vCPUs, summing to 27 min.", "r²SCAN single point, 9 runs (32 atoms, 72 k-points, spin-polarised, light settings): 5.4 to 6.4 min each on 32 vCPUs (AMD EPYC), summing to 54 min.", "r²SCAN single point, 8 runs (32 atoms, 72 k-points, spin-polarised, light settings): 13 s to 2.9 min each on one H100 GPU, summing to 15 min.", "r²SCAN single point, with its SCF unconverged, 12 runs (32 atoms, 72 k-points, spin-polarised, light settings): 28 min to 1.9 h each on 4 vCPUs, summing to 14 h.", "r²SCAN single point, with its SCF unconverged (32 atoms, 72 k-points, spin-polarised, light settings): 8.2 min on 16 vCPUs (AMD EPYC).", "r²SCAN single point with band energies (32 atoms, 180 k-points, bands at 83 k-points, spin-polarised): 2.4 min on 16 vCPUs (AMD EPYC).", "r²SCAN single point (32 atoms, 12 k-points, spin-polarised): 2.2 min on 4 vCPUs (Intel Xeon).", "r²SCAN single point, 27 runs: from 11 s (32 atoms, 72 k-points, light settings) to 31 min (64 atoms, 96 k-points, spin-polarised) on 16 vCPUs (Intel Xeon), summing to 63 min.", "r²SCAN relaxation, 2 runs: 28 s (32 atoms, 72 k-points, 6 steps) and 31 min (64 atoms, 48 k-points, spin-polarised, 5 steps) on 16 vCPUs (Intel Xeon).", "r²SCAN single point with band energies (32 atoms, 72 k-points, bands at 71 k-points): 42 s on 16 vCPUs (Intel Xeon).", "The learned potential PET-OMat, relaxations of the shaken end members, with the choice of their supercell (64 atoms): 20 s on 4 vCPUs (AMD EPYC).", "icet and the learned potential PET-OMat, search for a special quasirandom structure, and its relaxation to start DFT from (64 atoms): 41 s on 4 vCPUs (AMD EPYC).", "Together these used 174 vCPU-hours and 15 min of an H100.", "Its runs, timed or not, include those on its pure end members."]}}